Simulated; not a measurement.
{"series": "Sc(Me-amd)Cp2* + H* → ScCp2* + HMe-amd* (HMe-amd is N,N'-dimethylacetamidine, C4H10N2) (Me-amd is N,N'-dimethylacetamidinate, C4H9N2) (Cp is cyclopentadienyl, C5H5), on the clean faces of conductors", "what_changes": "the face", "about": "These values are gathered from the members' own records, and the series may have further members that aren't given here. A pair of members is compared in the methods that have both. The methods disagree on it if two put it in opposite orders, each by more than any stated margin, and it's otherwise too close to tell if one is within that margin. Signs are counted likewise. A percentage is null where the mean size is within the margin. Agreement between methods doesn't show that they're right.", "quantities": [{"quantity": "the reaction's energy, in eV", "methods_and_checks": ["Plane-wave PAW DFT. rev-vdW-DF2 made the structures and vibrations, from starts that learned potentials proposed, and r²SCAN+rVV10, optB88-vdW and RPBE are single points on those structures. optB88-vdW is close kin to rev-vdW-DF2, so their agreement shows little, and RPBE has no dispersion, so it binds large fragments too weakly. A star marks what is adsorbed. Each fragment is alone in its cell on a clean face, where a film that grows is crowded and rough. Energies are electronic, with no zero-point energy unless they say so. Against 9 binding energies of H, O and small molecules on Ru, Rh and Ir, derived from measurements, the mean absolute error was 0.33 eV (29% of the mean size) in rev-vdW-DF2, 0.49 (43%) in r²SCAN+rVV10, 0.33 (29%) in optB88-vdW and 0.29 (25%) in RPBE. In rev-vdW-DF2, all of them were too strong. RPBE's error is mostly that of NH₃ and two alkanes, which it binds too weakly or not at all. In rev-vdW-DF2, 7 differences between them of over 0.2 eV (0.61 on average) were 25% off, and 100% had the right sign. So rev-vdW-DF2 missed our pass mark (0.2 eV and 25%, with differences under 50% off and 85% right in sign). Trends between faces are barely tested. No measured case had a halogen, a precursor or a large ligand, or was on Mo or a compound. In all 26 whole reactions that were checked against tabulated enthalpies (of metal halides, carbonyls and RuO₄), all four methods put the way from the gaseous precursor to the film too far uphill, by a mean 1.6 to 1.9 eV a molecule (47% to 57% of the mean size). Their spread doesn't show this error, and how it's shared among the steps is unknown."], "members": [{"member": "Al₃Sc(111)", "note": "Sc(Me-amd)Cp2* is taken as it lands from the gas, with no full bond from its Sc to the slab. A form with one may be much lower, and may be the one in which it lands on another face.", "rev-vdW-DF2": 0.05, "r²SCAN+rVV10": 0.06, "optB88-vdW": 0.16, "RPBE": 0.93}, {"member": "ScSi(010)", "note": "Sc(Me-amd)Cp2* has a ring that lies on the slab, and holds its Sc by only one carbon, so it's well on the way to splitting.", "rev-vdW-DF2": 1.09, "r²SCAN+rVV10": 1.14, "optB88-vdW": 1.23, "RPBE": 0.51}], "agreement": {"margin": 0.05, "all methods but RPBE": {"on_each_member's_sign": {"agree": 1, "disagree": 0, "too_close_to_tell": 1}, "on_each_pair's_order": {"agree": 1, "disagree": 0}}, "all methods": {"on_each_member's_sign": {"agree": 1, "disagree": 0, "too_close_to_tell": 1}, "on_each_pair's_order": {"agree": 0, "disagree": 1}}, "r²SCAN+rVV10 against rev-vdW-DF2": {"on_each_member's_sign": {"agree": 1, "disagree": 0, "too_close_to_tell": 1}, "on_each_pair's_order": {"agree": 1, "disagree": 0}, "mean_difference": 0.03, "mean_absolute_difference_as_percent_of_the_mean_size": 5.3, "mean_absolute_difference_in_changes_between_members_as_percent_of_their_mean_size": 3.8}, "optB88-vdW against rev-vdW-DF2": {"on_each_member's_sign": {"agree": 1, "disagree": 0, "too_close_to_tell": 1}, "on_each_pair's_order": {"agree": 1, "disagree": 0}, "mean_difference": 0.125, "mean_absolute_difference_as_percent_of_the_mean_size": 21.9, "mean_absolute_difference_in_changes_between_members_as_percent_of_their_mean_size": 2.9}, "RPBE against rev-vdW-DF2": {"on_each_member's_sign": {"agree": 1, "disagree": 0, "too_close_to_tell": 1}, "on_each_pair's_order": {"agree": 0, "disagree": 1}, "mean_difference": 0.15, "mean_absolute_difference_as_percent_of_the_mean_size": 128.1, "mean_absolute_difference_in_changes_between_members_as_percent_of_their_mean_size": 140.4}}}]}